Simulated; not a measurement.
{"formula": "TlCu2IBr2", "space_group": "P2_1/m", "property": "relaxed structure and formation energy", "method": {"name": "r²SCAN+rVV10", "program": "our DFT code"}, "notes": ["The values with spin–orbit coupling rest on a further run, with no atom moved. All the others leave it out. In our tests on six compounds, our DFT code and VASP differed by 0.01 eV per atom on average in the coupling's effect on the formation energy.", "The hull is built from a list of measured and predicted phases of these elements, in the same method. Most of those were relaxed by a learned potential and then loosely by DFT, which in a few left the potential's cell as it was.", "In our tests the cohesive energies of 22 transition metals missed by 0.4 eV per atom on average, and a compound carries its elements' errors in proportion.", "Without spin–orbit coupling, which lowers free atoms of Tl, Pb, Bi and Po, the cohesive energy is too high.", "A label such as Br1 counts that element's sites, in the structure's order.", "The formation energy is relative to hcp Tl, fcc Cu, solid I₂ and solid Br₂.", "Our list of phases has no other structure of this formula, so none was compared.", "r²SCAN binds monovalent Cu in halides too weakly against divalent Cu and the metal, by 0.3 to 0.5 eV for each Cu atom in our tests against measurement. So it makes the real CuCl, CuBr and CuI unstable, and halides with less Cu too stable.", "r²SCAN+rVV10 puts Cu's and Ag's filled d levels too high, so such a compound's gap is typically 1 to 2 eV too narrow, and can close.", "With spin–orbit coupling a gap in r²SCAN+rVV10 is usually too narrow, so it needn't be nearer the real one than the gap without."], "values": {"formation_energy_eV_per_atom": -0.5, "energy_above_hull_meV_per_atom": 5, "cohesive_energy_eV_per_atom": 3.01, "band_gap_eV": 2.22, "gap_is_direct": false, "least_direct_gap_eV": 2.34, "density_g_per_cm3": 6.39, "volume_Å3_per_atom": 26.79, "magnetic_order": "none", "formation_energy_with_spin_orbit_eV_per_atom": -0.466, "band_gap_with_spin_orbit_eV": 2.06, "least_direct_gap_with_spin_orbit_eV": 2.16, "dimensions_of_bonding": 3, "is_polar": false, "nearest_neighbours_Å": {"Cu–Br": 2.48, "Cu–I": 2.64, "Tl–Br": 3.23}, "neighbours": {"Tl": "6 Br at 3.23 to 3.41 Å", "Cu": "2 Br at 2.48 and 2.50 Å, 3 Cu (1 at 2.55, 1 at 2.66 and 1 at 2.67 Å) and 2 I at 2.64 and 2.66 Å [CuBr₂I₂ tetrahedron, angles 99 to 123°]", "I": "4 Cu (2 at 2.64 and 2 at 2.66 Å)", "Br1": "2 Cu at 2.50 Å (65° apart) and 3 Tl (1 at 3.23 and 2 at 3.35 Å)", "Br2": "2 Cu at 2.48 Å (65° apart) and 3 Tl (1 at 3.31 and 2 at 3.41 Å)"}, "shortest_distances_of_other_pairs_Å": {"Tl–I": 3.82}, "lowest_mixture_of_other_formulas": [{"formula": "Tl2CuBr3", "space_group": "Pnnm", "share_of_atoms": 0.5, "formation_energy_eV_per_atom": -0.763, "structure_is_by_analogy": true}, {"formula": "Cu4I5", "space_group": "I-4", "share_of_atoms": 0.3, "formation_energy_eV_per_atom": -0.215, "structure_is_from": "OQMD"}, {"formula": "Cu3Br4", "space_group": "P-43m", "share_of_atoms": 0.146, "formation_energy_eV_per_atom": -0.405, "structure_is_from": "OQMD"}, {"formula": "Cu", "share_of_atoms": 0.054}], "energy_above_that_mixture_meV_per_atom": 5}, "structure": {"cell": {"a": 7.751, "b": 5.333, "c": 8.281, "beta": 110.07}, "sites": [["Tl", "2e", 0.1695, 0.25, 0.3481], ["Cu", "4f", 0.3929, 0.5003, 0.8438], ["I", "2e", 0.7051, 0.25, 0.9226], ["Br", "2e", 0.1061, 0.25, 0.7132], ["Br", "2e", 0.6142, 0.25, 0.4103]], "relaxed_in": "r²SCAN+rVV10", "before_relaxation": {"source": "a calculated one, made by putting other elements into a structure from the Materials Project or the Crystallography Open Database and relaxing it with the learned potential PET-OMat", "space_group": "P2_1/m", "cell": {"a": 7.973, "b": 5.432, "c": 8.926, "beta": 110.46}, "sites": [["Tl", "2e", 0.1842, 0.25, 0.3938], ["Cu", "4f", 0.3877, 0.5013, 0.8524], ["I", "2e", 0.6919, 0.25, 0.9242], ["Br", "2e", 0.1046, 0.25, 0.7273], ["Br", "2e", 0.6106, 0.25, 0.387]]}}, "notes_on_the_results": {"notes": ["DFT reaches this structure both by itself and after a learned potential has taken the relaxation's first steps. No distortion of lower symmetry was looked for, except any that an order of spins or orbitals brings, so the crystal may be unstable against one.", "Through its 6 Br, Tl shares edges with 6 Tl and 2 Cu, and corners with 8 Cu. Through its 2 I and 2 Br, Cu shares edges with 1 Tl and 3 Cu, and corners with 4 Tl and 2 Cu (Cu–I–Cu 88°).", "No moments survive from a start with parallel spins.", "The band gap is indirect, from Γ to the zone-boundary point k = (0, 0, 0.5). The least direct gap lies at the zone-boundary point k = (0, 0, 0.5). Here k is in the reciprocal axes of the conventional cell."], "on_the_method": {"known_error": "On compounds with a large volume per atom in our tests, it missed measured formation enthalpies by 0.06 eV per atom and volumes by 1.7% on average. Its competing phases and elements may have used any of our builds. Put on one zero, their energies agreed within 0.13 meV per atom in nine of ten, but about one magnetic run in fifty ended in another state."}}, "run_times": {"relaxation_and_ground_state": ["The learned potential PET-MAD, first guess at the structure, which DFT may not use (12 atoms): 15 s on 4 vCPUs (AMD EPYC).", "Our DFT code, r²SCAN+rVV10 single point, 3 runs (12 atoms): from 11 s (24 k-points) to 13 s (32 k-points, spin-polarised) on 4 vCPUs, summing to 37 s.", "Our DFT code, r²SCAN+rVV10 relaxation, 3 runs (12 atoms): from 12 s (120 k-points, 2 steps) to 25 s (32 k-points, 8 steps) on 16 vCPUs (Intel Xeon), summing to 50 s.", "Our DFT code, r²SCAN+rVV10 relaxation (12 atoms, 16 k-points, 5 steps): 21 s on 4 vCPUs (Intel Xeon).", "Our DFT code, r²SCAN+rVV10 single point with band energies (12 atoms, 36 k-points, bands at 75 k-points): 17 s on 16 vCPUs (Intel Xeon).", "Our DFT code, r²SCAN+rVV10 single point with band energies (12 atoms, 36 k-points, bands at 22 k-points): 10 s on 4 vCPUs (AMD EPYC).", "Our DFT code, r²SCAN+rVV10+SOC single point with band energies, 2 runs (12 atoms, 24 k-points): 7 s (bands at 13 k-points) and 13 s (with a search for the band edges over many further k-points) on 16 vCPUs.", "Together these used 29 vCPU-minutes."]}}